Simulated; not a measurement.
{"formula": "LaRh", "space_group": "Cmcm", "property": "relaxed structure and ground state", "method": {"name": "RPBE", "program": "dft", "in_general": "The crystal is relaxed with density functional theory in a plane-wave PAW code, using RPBE, a GGA functional, with spin. DFT starts from a learned potential's guess (PET-MAD or PET-OMat) where that lies near the starting structure, and from the starting structure too where the guess goes far. A few collinear magnetic orders are tried wherever a moment survives, and the relaxation keeps the starting symmetry unless such an order lowers it. All this is at 0 K, for perfectly ordered crystals, without zero-point energy, spin–orbit coupling, a Hubbard U or long-range dispersion forces."}, "values": {"volume_Å3_per_atom": 24.65, "density_g_per_cm3": 8.14, "formation_energy_eV_per_atom": -0.72, "band_gap_eV": 0.0, "magnetic_order": "none"}, "structure": {"cell": {"a": 4.031, "b": 11.552, "c": 4.235}, "sites": [["La", "4c", 0, 0.1387, 0.25], ["Rh", "4c", 0, 0.4121, 0.25]], "relaxed_in": "RPBE", "starting_structure": "a calculated one from the Materials Project", "before_relaxation": {"space_group": "Cmcm", "cell": {"a": 3.965, "b": 11.485, "c": 4.148}, "sites": [["La", "4c", 0, 0.1386, 0.25], ["Rh", "4c", 0, 0.4116, 0.25]]}}, "notes_on_the_results": {"notes": ["Relaxed LaRh: space group Cmcm, 4 atoms in the primitive cell, 24.65 Å³ per atom, 8.14 g/cm³", "Neighbours: La has 7 Rh (4 at 2.98, 1 at 3.16 and 2 at 3.30 Å) and 8 La (2 at 3.84, 4 at 3.89 and 2 at 4.03 Å). Rh has 2 Rh at 2.93 Å and 7 La (4 at 2.98, 1 at 3.16 and 2 at 3.30 Å).", "Formation energy: −0.720 eV per atom, from double hcp La (space group P6_3/mmc) and fcc Rh (space group Fm-3m).", "Magnetism: no moments. No lower state came from starting with parallel spins.", "Band gap (RPBE): none, so it is a metal. The density of states at the Fermi level, averaged over about 0.1 eV, is 0.36 per eV per atom."]}, "run_times": {"this_calculation": ["RPBE single point, 4 runs (4 atoms): from 4 s (120 k-points, spin-polarised) to 6 s (324 k-points, spin-polarised, light settings) on 4 vCPUs (AMD EPYC), summing to 19 s.", "RPBE relaxation, 2 runs (4 atoms, 400 k-points): 11 s (2 steps) and 14 s (7 steps) on 4 vCPUs (AMD EPYC).", "RPBE relaxation (4 atoms, 2,112 k-points, 6 steps): 11 s on 16 vCPUs (AMD EPYC).", "RPBE single point with band energies (4 atoms, 480 k-points, bands at 358 k-points): 9 s on 4 vCPUs (AMD EPYC).", "Together these used 6.5 vCPU-minutes."]}}